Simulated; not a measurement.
{"formula": "TlAlGeS3", "space_group": "P2_1/m", "property": "point defect", "of": {"defect": "Ge on Al's site"}, "method": {"name": "HSE06 supercell at one k-point, with the atoms held where r²SCAN left them after a search in PBEsol, and corrected for its size", "program": "VASP 6.6.1, with our DFT code for the band gap and the permittivities, our DFT code for the step to the valence-band top, and pydefect 0.10.1 for the correction", "known_error": "This sort of defect wasn't checked systematically, but donors' levels deeper than 0.1 eV were 0.3 eV from measured ones on average, and anion vacancies' 0.5 eV. Any check of this hybrid's levels against measurement, here or in the notes, used r²SCAN's step from the supercell's highest filled level to the valence-band top. None was repeated with the hybrid's own step, which is used here. That step is calculated in our DFT code, and is taken to be the same in VASP."}, "notes": ["Charges from +1 to −1 were calculated, in a supercell of 48 atoms whose images lie 10.5 Å apart. There, at one mean-value k-point, away from Γ, VASP relaxed eleven defect structures with PBEsol, and then, with r²SCAN, the best at each charge that the defect held. A relaxation stops, often at its first step in the second functional, once it is predicted to gain under 4 meV more in the first or 8 meV in the second, and that gain is counted. One that runs out of steps may have up to 50 meV left. The size correction (after Kumagai and Oba) uses a static permittivity of 14 to 29 by axis.", "Only the nearest neighbours are listed, so longer bonds may be left out.", "The remaining notes are on the crystal's structure and ground state.", "With spin–orbit coupling a gap in r²SCAN is usually too narrow, so it needn't be nearer the real one than the gap without."], "caution": "The crystal's structure or ground state is in some doubt; see the notes after the results.", "values": {"host_band_gap_eV": 1.11, "stable_charges": [1, -1], "further_charges_may_be_stable": true, "transition_levels": [{"charges": "+1/-1", "above_valence_band_eV": 0.22, "below_conduction_band_eV": 0.89}]}, "structure": {"cell": {"a": 8.073, "b": 3.593, "c": 10.081, "beta": 110.19}, "sites": [["Tl", "2e", 0.2228, 0.25, 0.2556], ["Al", "2e", 0.6257, 0.25, 0.1481], ["Ge", "2e", 0.1456, 0.25, 0.5592], ["S", "2e", 0.152, 0.25, 0.7917], ["S", "2e", 0.5937, 0.25, 0.9055], ["S", "2e", 0.6422, 0.25, 0.3962]], "relaxed_in": "r²SCAN", "starting_structure": "a calculated one from the Open Quantum Materials Database"}, "ground_state": {"method": "r²SCAN", "program": "our DFT code", "energy_above_hull_meV_per_atom": 59, "magnetic_order": "none"}, "notes_on_the_results": {"notes": ["VASP then ran HSE06 on three of the defect's structures and on the perfect cell, with the atoms held. Those are the states that were stable in r²SCAN or might become so, and the hybrid hasn't tested any other charge. The valence-band top is the perfect cell's highest level, moved by HSE06's own step from its k-point to the true top, and the gap of 1.1 eV is HSE06's by our DFT code. These values leave out spin–orbit coupling, which narrows the ground state's gap by 0.20 eV. The step from the perfect cell's highest filled level to the valence-band top is 0.22 eV, by two HSE06 runs in our DFT code on r²SCAN's structures: the perfect supercell at its one k-point, and the crystal's own cell on a k-mesh. Having only one k-point shifts that level, usually downwards through the exact exchange, and counting the step from it cancels that error.", "As the Fermi level rises through the gap, the defect's charge goes from +1 to −1. (+1/−1) lies 0.22 eV above the valence-band top and 0.89 eV below the conduction-band bottom. It takes more than one electron at once, but there the charge 0 lies 0.05 eV higher, so near that a negative U isn't shown.", "Counting from the valence-band top, the study from r²SCAN's energies, in the same gap, has (+1/−1) at 0.20 eV.", "At a charge of +1, it has 6 S at 2.36 to 2.48 Å, where Al had 6 S at 2.37 to 2.46 Å. At a charge of −1, it has 6 S at 2.45 to 2.82 Å, where Al had 6 S at 2.37 to 2.46 Å.", "The remaining notes are on the crystal's structure and ground state.", "Without spin–orbit coupling, a narrow gap in r²SCAN of a compound of Sb, Te, Hg or Tl can be too wide as well as too narrow."]}, "run_times": {"this_property": ["Our DFT code, r²SCAN single point, 2 runs (12 atoms): 10 s (40 k-points) and 19 s (144 k-points) on 4 vCPUs (Intel Xeon).", "Our DFT code, HSE06 single point with band energies (12 atoms, 70 k-points, bands at 5 k-points): 5.9 min on 16 vCPUs (Intel Xeon).", "Our DFT code, r²SCAN single point with band energies (12 atoms, 70 k-points, bands at 4 k-points): 11 s on 4 vCPUs (Intel Xeon).", "Our DFT code, r²SCAN DFPT Γ-point phonons, permittivity and Born charges with their ground state (12 atoms, 72 k-points, further k-points of its own for the field's response): 58 s on 16 vCPUs (AMD EPYC).", "Our DFT code, r²SCAN DFPT Γ-point phonons with their ground state (12 atoms, 336 k-points): 74 s on 16 vCPUs (Intel Xeon).", "pydefect, finite-size charge corrections, 12 runs: 2 s each on 4 vCPUs, summing to 24 s.", "Our DFT code, HSE06 single point of the perfect supercell for the step to the valence-band top (48 atoms, 1 k-point): 27 s on 16 vCPUs (Intel Xeon).", "Our DFT code, HSE06 single point with band edges for the step to the valence-band top (12 atoms, 84 k-points): 31 s on 16 vCPUs (Intel Xeon).", "Its runs, timed or not, include those on the perfect crystal, and the semilocal search for the defect's structures."]}}